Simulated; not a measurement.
{"formula": "K2CmF6", "space_group": "Immm", "property": "magnetic ordering temperature, exchange couplings and magnons", "method": {"name": "r²SCAN fit to collinear orders' energies, with a classical Monte Carlo", "program": "The DFT code and UppASD 6.0.2", "known_error": "Our tests had too few crystals with such spins to give its error."}, "notes": ["These values belong to the calculated collinear order, which may well not be the real one, and another order would have others.", "The couplings are from the energies of collinear orders, with the relaxed crystal held. 16 runs were made, in cells of up to 36 atoms. The k-meshes have 36 to 100 points.", "The Curie–Weiss temperature is much rougher than an ordering temperature, and can have the wrong sign where couplings compete.", "With the same couplings, quantum spins S would have mean-field and Curie–Weiss temperatures (S + 1)/S times as large as these classical ones.", "The remaining notes are on the crystal's structure and ground state.", "Nearly all the compounds of Cm from which the hull is built are copies of like elements' compounds, so a missing competing phase is likelier than usual.", "A partly filled 5f shell has several states in r²SCAN, and a calculation can end in one that is up to 0.1 eV per atom above the lowest, with another gap and another ranking of the magnetic orders.", "The ground state's moments on curium are the spins alone, without the orbital moments that spin–orbit coupling brings. The real moments on curium, and their order, may be quite different, or they may vanish.", "r²SCAN puts the filled 5f levels of curium too high and the empty ones too low, so the real gap may be much wider than r²SCAN's, as it was by 1.5 to 2 eV in our tests of three dioxides.", "r²SCAN can choose the wrong magnetic order, or give one to a crystal that really has none."], "caution": "Some of these results are doubtful; see the notes after them.", "values": {"curie_temperature_K": null}, "structure": {"cell": {"a": 4.027, "b": 6.062, "c": 12.314}, "sites": [["K", "4i", 0, 0, 0.3328], ["Cm", "2a", 0, 0, 0], ["F", "4h", 0, 0.2963, 0.5], ["F", "8l", 0, 0.2177, 0.1413]], "relaxed_in": "r²SCAN", "starting_structure": "a calculated one, made by putting other elements into a structure from the Materials Project or the Crystallography Open Database, with its cell estimated from like compounds, by learned potentials and a fit to DFT's volumes"}, "ground_state": {"method": "r²SCAN", "program": "dft", "energy_above_hull_meV_per_atom": 0, "magnetic_order": "ferromagnetic", "kind_of_order_is_decided_in_this_method": false}, "notes_on_the_results": {"notes": ["Because of the f moments of Cm, none of the figures below is given as a value.", "They are fitted to E = −Σ J e·e over pairs of unit vectors, so a positive J favours parallel spins. There are 5 couplings, out to 8.1 Å, which take in those of longer bonds. The fit misses the energies by 0.00 meV per spin, where those energies span 0.21 meV per spin. The spins are Cm 6.0 μB, by the orders' net moments. Spin–orbit coupling is left out, and the functional describes the f moments of Cm badly, so what follows may be far from the truth.", "The chief couplings in meV, each with the first atom's number of such neighbours: Cm–Cm +0.09 (2 at 4.03 Å), −0.02 (2 at 6.06 Å), +0.02 (8 at 7.15 Å), 0.00 (4 at 7.28 Å), −0.01 (2 at 8.05 Å).", "All of one atom's couplings add up to: Cm +0.22 meV.", "Cooled in UppASD, the model ends in a spiral with a period of about 18 Å, 0.02 meV per spin below this order. That gain is 12.5% of the cooled state's energy. In that state the Cm–Cm pairs at 6.06 Å that are parallel in this order have a mean cosine of −0.50, and the Cm–Cm pairs at 7.15 Å that are parallel in this order have a mean cosine of +0.50.", "In a classical Monte Carlo (UppASD) the cooled state orders at 0.52 K, against 0.98 K in mean field. That state isn't the collinear order that was calculated. The Curie–Weiss temperature is +0.85 K for these classical spins.", "The remaining notes are on the crystal's structure and ground state.", "The magnetic order is undecided, since the lowest states are too close to rank with confidence.", "The gap depends on the order: in r²SCAN and on the same k-points, another state, with opposed spins and no net moment, has a gap that is 0.05 eV wider."]}, "run_times": {"this_property": ["r²SCAN single point, 14 runs (spin-polarised): from 10 s (18 atoms, 4×4×4 k-mesh) to 2.1 min (36 atoms, 36 k-points) on 16 vCPUs, summing to 9.4 min.", "r²SCAN single point, 2 runs (18 atoms, 64 k-points, spin-polarised): 72 to 76 s each on 4 vCPUs (Intel Xeon).", "UppASD, classical Heisenberg Monte Carlo temperature scan with the model's ground state (1 spin and 9 couplings per cell, supercells of some thousands of spins): 25 s on 16 vCPUs (AMD EPYC).", "Together these used 2.8 vCPU-hours."]}}